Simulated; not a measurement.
{"material": "amorphous SiO₂/largely crystalline HfO₂ with an oxide layer of 75% Lu and 25% Zr", "family": "dipole layers between amorphous silica and largely crystalline hafnia", "design": {"dopant": "Lu", "codopant": "Zr", "share": 25}, "added_cations_1e14_per_cm2": {"Lu": 5.44, "Zr": 1.81}, "method": "Learned potentials made this structure. NEP89 quenched the two films, and PET-MAD relaxed them, and then, with every mass set to 25 u, melted the middle of the stack at 5000 K, held it at 3200 K for 4.5 ps, cooled it to 1400 K in 9 ps and then to 100 K, and relaxed it. r²SCAN at 500 eV (PAW, Γ point, dipole correction) then relaxed it for up to 12 steps, towards 0.12 eV/Å. Atoms tagged 0 stayed where the potentials put them, and those tagged 2 moved as one body. The undoped stacks' and crystalline oxides' values were calculated beforehand in the DFT code, with the same PAW files. A threshold shift is the vacuum step of a blank, which is the same stack with a layer of HfO₂, less this stack's.", "check_against_measurements": "This method missed its check: for six elements, differences between mean shifts were 0.32 V off, where 0.25 was allowed and predicting no change gives 0.44. That supports a large change's direction, and not its size. The other quantities are unchecked. No measured shift was compared for Lu. No measured shift was compared for Zr.", "limits": "There is no silicon channel, gate metal or fixed charge, and the layer was put at the interface by hand. The potentials have no explicit long-range electrostatics. PET-MAD's energies favour large dipoles more than r²SCAN's do, so it probably exaggerates differences between layers. The slab's free faces can set its gap. The melt's height is fixed by an assumed volume for each oxide, which the added thickness mostly repeats.", "note": "This is one small glass. Its step scatters from glass to glass by 0.6 to 1.2 V, depending on the layer, so only the mean of many is a prediction. A state's shares are as the DFT code divides it among the atoms, and another division would give other shares.", "zero_of_the_shifts": "The blank only adds HfO₂ to HfO₂, which should shift nothing, yet its vacuum step lies 0.26 ± 0.05 V from that of the stack with no layer, for an unknown cause. So the zero of these shifts is unsure by about that much, and those from the blank were mostly more negative than the measured ones. This layer's mean shift is negative from the blank and positive from the stack with no layer, so the calculation doesn't show which way it moves a threshold.", "threshold_shift_of_all_cells_V": {"mean": -0.255, "standard_error": 0.071, "cells": 127, "mean_from_the_stack_with_no_layer": 0.009}, "r2SCAN": {"vacuum_step_hafnia_less_silica_eV": -0.901, "slab_gap_eV": 4.407, "highest_filled_state_shares": {"O": 0.88, "Si": 0.0, "Hf": 0.01, "Lu": 0.1, "Zr": 0.0}, "lowest_empty_state_shares": {"O": 0.4, "Si": 0.0, "Hf": 0.6, "Lu": 0.0, "Zr": 0.0}, "threshold_shift_V": -0.954, "largest_force_left_eV_per_angstrom": 0.115, "dopants": {"Lu": {"effective_coordination_number": 5.15, "oxygen_bond_angstrom": 2.2, "share_of_its_oxygens_on_Si": 0.44, "share_of_its_oxygens_on_Hf": 0.6}, "Zr": {"effective_coordination_number": 5.16, "oxygen_bond_angstrom": 2.064, "share_of_its_oxygens_on_Si": 0.27, "share_of_its_oxygens_on_Hf": 0.55}}, "Si_O_Si_bridges": 42, "oxygens_on_one_Si": 12, "O_O_bonds": 0}, "structure_from_the_learned_potentials": {"cell_angstrom": [10.5, 10.5, 29.0], "elements": "O O O O O O O O O O Si O O Si O Si O Si Si Si O O Si O Si Si O O O O O O O O O Si Si Si Si O O O O Si Si Si Si O O O O O O Si O Si Si Si O Si Si O O O Si O O O O O O O Hf O O Hf O O O Hf Hf O Hf O Hf Hf Hf Hf O Hf O O Hf O O O Hf Hf Hf O O O O O O O O O O O O Hf Hf O Hf Hf O O O Hf O O Hf O O O O O Hf O O O O O O Hf O O Hf O O O O Hf O Lu O O O O Lu Zr O Lu O O O Zr O Lu Lu O Lu O O", "tags": "000000101001100110010111001110000001011111110011010100101011101010111111111211222211112211212122112222211112221211221211111121212122122122112222111111111111111111111", "positions_angstrom": [[5.554, 1.892, 6.168], [6.562, 4.452, 5.66], [10.26, 9.547, 7.605], [0.335, 1.472, 8.724], [4.855, 10.169, 7.532], [3.696, 0.195, 5.192], [10.34, 8.691, 12.317], [0.95, 10.071, 5.278], [4.348, 7.36, 15.947], [6.982, 8.707, 7.633], [5.445, 3.518, 6.462], [3.072, 7.582, 13.664], [4.839, 1.062, 11.538], [2.313, 3.588, 6.096], [0.058, 5.784, 7.871], [3.632, 6.948, 9.488], [1.588, 7.783, 16.089], [0.138, 5.9, 6.256], [1.889, 1.726, 8.328], [3.615, 6.808, 12.358], [4.656, 7.613, 8.437], [2.165, 6.944, 8.807], [2.854, 7.144, 15.288], [7.914, 3.79, 9.732], [2.177, 0.62, 5.652], [10.296, 10.442, 8.934], [3.296, 3.174, 11.347], [2.199, 0.761, 12.0], [9.621, 3.526, 11.848], [8.821, 9.131, 5.575], [3.919, 3.954, 6.004], [5.776, 3.847, 8.052], [0.394, 7.495, 5.906], [2.238, 0.575, 7.26], [6.264, 9.827, 5.392], [6.32, 1.035, 12.266], [7.304, 8.705, 6.02], [3.302, 1.519, 11.157], [0.887, 6.024, 9.222], [2.484, 10.272, 14.916], [8.722, 0.211, 9.459], [6.462, 5.857, 10.07], [3.573, 7.674, 10.963], [2.855, 4.564, 10.743], [7.601, 5.665, 6.102], [6.919, 4.729, 8.856], [7.688, 9.757, 10.318], [6.22, 0.982, 13.874], [7.612, 5.646, 7.724], [3.904, 5.358, 9.806], [9.173, 5.46, 5.655], [8.586, 8.402, 10.361], [2.057, 3.175, 7.643], [10.387, 9.056, 6.062], [0.534, 9.485, 10.003], [5.102, 0.3, 6.048], [6.607, 6.072, 11.719], [5.566, 8.991, 8.398], [1.395, 4.648, 9.994], [0.744, 2.686, 15.045], [8.098, 3.545, 11.37], [7.103, 7.134, 5.565], [5.109, 6.182, 12.459], [1.957, 2.213, 5.229], [10.157, 8.334, 10.77], [1.336, 4.87, 5.746], [6.148, 9.492, 9.806], [7.422, 7.273, 12.452], [0.031, 1.262, 14.737], [0.086, 6.815, 10.382], [2.926, 1.474, 9.547], [7.311, 10.289, 11.808], [3.362, 0.382, 16.478], [10.162, 1.445, 18.071], [8.377, 6.492, 20.093], [1.344, 7.229, 22.276], [3.0, 4.124, 17.974], [8.354, 1.812, 20.065], [8.343, 5.863, 23.752], [10.094, 4.564, 23.381], [4.846, 1.98, 22.279], [4.846, 5.86, 23.748], [10.206, 5.641, 19.653], [9.96, 3.996, 18.382], [1.335, 2.906, 18.528], [9.519, 0.046, 16.219], [6.592, 9.812, 23.378], [6.596, 4.567, 23.379], [5.316, 4.497, 16.309], [6.6, 0.327, 19.754], [6.592, 8.34, 21.986], [1.41, 4.411, 19.935], [1.343, 1.978, 22.28], [4.574, 1.949, 16.102], [1.342, 8.669, 23.801], [8.342, 0.611, 23.756], [4.646, 8.206, 18.064], [10.05, 0.132, 19.646], [10.092, 9.814, 23.379], [3.095, 3.089, 21.995], [10.094, 3.09, 21.993], [8.341, 8.669, 23.798], [4.847, 3.42, 23.805], [3.056, 6.956, 18.24], [1.266, 6.974, 20.108], [4.835, 7.062, 20.094], [7.106, 4.188, 18.539], [4.84, 0.61, 23.751], [10.094, 8.34, 21.989], [3.094, 8.341, 21.989], [5.105, 9.884, 16.684], [8.343, 7.228, 22.274], [3.124, 5.536, 19.661], [2.892, 9.484, 17.946], [4.843, 7.228, 22.274], [3.095, 4.564, 23.381], [1.337, 1.66, 20.15], [1.344, 5.859, 23.749], [8.35, 6.693, 15.394], [6.499, 5.824, 19.628], [10.472, 6.599, 17.917], [3.028, 1.531, 18.251], [1.282, 8.152, 18.273], [4.86, 4.539, 19.823], [8.345, 3.421, 23.805], [8.254, 9.745, 19.674], [10.091, 5.811, 21.793], [6.282, 6.99, 17.919], [8.344, 1.977, 22.281], [4.841, 1.664, 20.178], [1.343, 3.418, 23.808], [3.086, 0.562, 21.794], [6.553, 1.473, 18.083], [3.094, 5.813, 21.795], [10.089, 0.562, 21.796], [3.086, 0.237, 19.75], [4.843, 8.668, 23.802], [6.591, 0.562, 21.795], [8.391, 2.673, 18.182], [4.941, 9.66, 19.505], [1.341, 0.609, 23.753], [6.595, 5.812, 21.791], [6.596, 3.091, 21.992], [3.092, 9.815, 23.379], [1.31, 9.595, 19.877], [4.996, 3.053, 18.316], [10.358, 6.397, 13.681], [9.95, 9.244, 14.752], [10.291, 4.01, 15.041], [1.87, 3.111, 13.95], [3.394, 3.835, 15.733], [6.468, 0.843, 15.869], [8.274, 1.847, 16.293], [1.064, 10.261, 13.448], [1.6, 2.56, 16.426], [10.292, 9.464, 17.772], [7.713, 9.816, 16.014], [8.936, 7.766, 13.752], [7.175, 2.278, 11.714], [6.262, 6.26, 15.959], [10.473, 6.03, 15.842], [7.345, 4.732, 12.214], [0.551, 4.562, 12.928], [2.574, 5.52, 12.093], [2.334, 5.595, 15.199]]}, "structure_after_r2SCAN": {"cell_angstrom": [10.5, 10.5, 29.0], "elements": "O O O O O O O O O O Si O O Si O Si O Si Si Si O O Si O Si Si O O O O O O O O O Si Si Si Si O O O O Si Si Si Si O O O O O O Si O Si Si Si O Si Si O O O Si O O O O O O O Hf O O Hf O O O Hf Hf O Hf O Hf Hf Hf Hf O Hf O O Hf O O O Hf Hf Hf O O O O O O O O O O O O Hf Hf O Hf Hf O O O Hf O O Hf O O O O O Hf O O O O O O Hf O O Hf O O O O Hf O Lu O O O O Lu Zr O Lu O O O Zr O Lu Lu O Lu O O", "tags": "000000101001100110010111001110000001011111110011010100101011101010111111111211222211112211212122112222211112221211221211111121212122122122112222111111111111111111111", "positions_angstrom": [[5.554, 1.892, 6.168], [6.562, 4.452, 5.66], [10.26, 9.547, 7.605], [0.335, 1.472, 8.724], [4.855, 10.169, 7.532], [3.696, 0.195, 5.192], [10.219, 8.634, 12.232], [0.95, 10.071, 5.278], [4.193, 7.174, 15.806], [6.982, 8.707, 7.633], [5.445, 3.518, 6.462], [2.962, 7.515, 13.56], [4.897, 1.021, 11.398], [2.313, 3.588, 6.096], [0.058, 5.784, 7.871], [3.639, 6.905, 9.449], [1.442, 7.572, 15.963], [0.138, 5.9, 6.256], [1.889, 1.726, 8.328], [3.598, 6.749, 12.3], [4.656, 7.613, 8.437], [2.17, 6.909, 8.778], [2.706, 6.978, 15.137], [7.908, 3.78, 9.706], [2.177, 0.62, 5.652], [10.296, 10.442, 8.934], [3.326, 3.118, 11.297], [2.273, 0.663, 11.922], [9.622, 3.529, 11.752], [8.821, 9.131, 5.575], [3.919, 3.954, 6.004], [5.776, 3.847, 8.052], [0.394, 7.495, 5.906], [2.238, 0.575, 7.26], [6.264, 9.827, 5.392], [6.345, 0.975, 12.175], [7.304, 8.705, 6.02], [3.351, 1.463, 11.094], [0.906, 5.982, 9.206], [2.304, 10.116, 14.804], [8.726, 0.203, 9.45], [6.431, 5.841, 10.043], [3.594, 7.625, 10.921], [2.879, 4.495, 10.674], [7.601, 5.665, 6.102], [6.919, 4.729, 8.856], [7.699, 9.714, 10.272], [6.139, 0.898, 13.762], [7.612, 5.646, 7.724], [3.911, 5.308, 9.737], [9.173, 5.46, 5.655], [8.571, 8.34, 10.211], [2.057, 3.175, 7.643], [10.387, 9.056, 6.062], [0.527, 9.455, 9.987], [5.102, 0.3, 6.048], [6.574, 6.036, 11.682], [5.566, 8.991, 8.398], [1.408, 4.592, 9.948], [0.578, 2.561, 14.853], [8.088, 3.523, 11.333], [7.103, 7.134, 5.565], [5.089, 6.123, 12.464], [1.957, 2.213, 5.229], [10.12, 8.279, 10.687], [1.336, 4.87, 5.746], [6.147, 9.486, 9.797], [7.364, 7.277, 12.337], [-0.151, 1.157, 14.523], [0.103, 6.762, 10.368], [2.951, 1.45, 9.5], [7.36, 10.232, 11.772], [3.249, 0.187, 16.328], [10.008, 1.263, 17.882], [8.216, 6.279, 19.91], [1.185, 6.988, 22.077], [2.848, 3.927, 17.777], [8.201, 1.604, 19.88], [8.184, 5.622, 23.553], [9.935, 4.323, 23.182], [4.687, 1.739, 22.08], [4.687, 5.62, 23.55], [10.046, 5.438, 19.462], [9.799, 3.819, 18.174], [1.173, 2.704, 18.336], [9.407, -0.084, 16.051], [6.433, 9.572, 23.179], [6.437, 4.326, 23.18], [5.163, 4.33, 16.096], [6.448, 0.12, 19.561], [6.433, 8.099, 21.788], [1.248, 4.196, 19.738], [1.184, 1.737, 22.082], [4.435, 1.77, 15.952], [1.183, 8.428, 23.602], [8.182, 0.37, 23.557], [4.498, 7.988, 17.896], [9.904, -0.07, 19.453], [9.932, 9.574, 23.18], [2.936, 2.849, 21.796], [9.935, 2.849, 21.794], [8.182, 8.429, 23.6], [4.688, 3.179, 23.607], [2.901, 6.759, 18.072], [1.114, 6.75, 19.925], [4.688, 6.856, 19.898], [6.944, 3.981, 18.362], [4.681, 0.37, 23.552], [9.935, 8.099, 21.79], [2.934, 8.1, 21.79], [4.987, 9.687, 16.519], [8.184, 6.987, 22.075], [2.959, 5.321, 19.464], [2.758, 9.28, 17.774], [4.684, 6.988, 22.076], [2.936, 4.323, 23.182], [1.167, 1.443, 19.954], [1.185, 5.618, 23.551], [8.23, 6.544, 15.252], [6.345, 5.622, 19.427], [10.282, 6.452, 17.768], [2.862, 1.334, 18.066], [1.132, 7.961, 18.111], [4.7, 4.344, 19.629], [8.185, 3.18, 23.607], [8.101, 9.55, 19.449], [9.932, 5.57, 21.595], [6.134, 6.779, 17.717], [8.185, 1.737, 22.082], [4.682, 1.454, 19.98], [1.184, 3.177, 23.61], [2.927, 0.321, 21.596], [6.412, 1.268, 17.898], [2.935, 5.572, 21.596], [9.93, 0.321, 21.597], [2.934, 0.026, 19.557], [4.684, 8.428, 23.603], [6.432, 0.322, 21.596], [8.238, 2.489, 18.008], [4.8, 9.456, 19.324], [1.182, 0.369, 23.554], [6.436, 5.572, 21.592], [6.437, 2.85, 21.793], [2.933, 9.575, 23.18], [1.161, 9.382, 19.708], [4.844, 2.848, 18.138], [10.264, 6.351, 13.586], [9.935, 9.121, 14.651], [10.151, 3.894, 14.859], [1.74, 2.965, 13.786], [3.24, 3.638, 15.544], [6.339, 0.657, 15.734], [8.123, 1.694, 16.124], [0.967, 10.199, 13.275], [1.414, 2.398, 16.241], [10.171, 9.304, 17.593], [7.628, 9.646, 15.771], [8.842, 7.718, 13.692], [7.222, 2.224, 11.684], [6.124, 6.078, 15.741], [10.301, 5.866, 15.714], [7.303, 4.691, 12.179], [0.555, 4.564, 12.82], [2.591, 5.454, 12.009], [2.215, 5.428, 14.963]]}, "run_times": ["melt and quench of 2 cells with the learned potential PET-MAD, 64 runs (165 atoms): 2,137 to 4,841 s each on 4 vCPUs (AMD EPYC, Intel Xeon).", "r²SCAN relaxation, 127 runs (165 atoms): 140 to 736 s each on 16 vCPUs (AMD EPYC, Intel Xeon).", "HSE06 single point, 4 runs (165 atoms): 404 to 910 s each on 16 vCPUs (AMD EPYC, Intel Xeon)."]}